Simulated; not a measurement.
{"property": "capture of carriers at a defect's level", "host": "cubic BN", "formula": "BN", "space_group": "F-43m", "defect": "Mg on a site of B", "symbol": "Mg_B", "level": "(+1/0)", "series": ["Capture at the levels of Mg_B in cubic BN", "Capture at the (+1/0) level of Mg_B in cubic BN, alone and with a neighbouring defect", "Capture at the (+1/0) level of defects on a site of B in cubic BN", "Capture at the (+1/0) level of Mg on a cation's site, in several hosts"], "method": "Every value is calculated by DFT, and not measured, in our plane-wave PAW DFT code. Each is under its method's name: the screened hybrid HSE06; DD-r²SCAN, which is r²SCAN with a share of 1/ε∞ = 0.224 of unscreened exact exchange; the middle-range hybrid HISS; or plain r²SCAN, whose gap is too narrow. The cell has 216 sites, on r²SCAN's lattice, with one mean-value k-point and smooth cutoffs centred on 480 eV (HSE06 and HISS) and 510 eV (DD-r²SCAN and r²SCAN). Each charge's start came from a search of many sites, shapes and spins in r²SCAN and HSE06, on an earlier build. HSE06 relaxed those starts. To find two states that a downhill path joins, one charge's structure is then given the other charge and relaxed. Each method relaxed both states at those spins, and followed each along the line through the minima, with closed shells kept unpolarised. Lower electronic states were searched for at both minima's structures, and not at the other points. The points take a looser SCF tolerance than the default, which moved a test's energy by under 0.2 meV. Where the carrier leaves its orbital on the defect, the difference of the two curves is extended as a straight line. Levels have Kumagai and Oba's correction (Phys. Rev. B 89, 195205), and count from that method's own band edges. The ions beyond the cell are added, as a second vibration that a point charge displaces, to the relaxation energies, Huang–Rhys factors, light, barriers and cross-sections. Cross-sections follow Alkauskas, Yan and Van de Walle (Phys. Rev. B 90, 075202), on each method's anharmonic curves. All take HSE06's electron–phonon coupling with the bands within 26 meV of the edge, uncorrected for the cell's charge, and a point charge's Sommerfeld factor at HSE06's harmonic mean mass. That analysis is by our own code. There is no spin–orbit coupling, dispersion term, vibrational entropy or narrowing of the gap by vibrations.", "lab_check": {"result": "This kind missed most of the marks that were set before it was compared with measurements. Only its levels passed. The figures are HSE06's, mostly for Si, Ge and GaN, and no gate oxide or silicon nitride was checked.", "levels": "Passed in HSE06 and DD-r²SCAN, and missed in the other two. 55 of 57 were found, and missed by 0.13 eV on average (10% of the gap), and by up to 0.67. DD-r²SCAN's missed by 0.13, HISS's by 0.18 and r²SCAN's by 0.28. Differences within a host missed by 0.14 eV, which is 90% of their mean size, though those over 0.2 eV had the right sign in 93% of pairs. The only three in oxides (Ga₂O₃ and ZnO) were all about 0.4 eV too shallow (34 to 71% of their depth). HSE06's gaps of GaN and AlN are 8% too narrow, and the other hybrids' 5 to 16% too wide. Oxides' gaps may be further off.", "relaxation_energies": "Missed. 20 were too large by 0.17 eV on average (53% of the measured mean), as an offset and not a factor, and the other hybrids' were larger still. In GaN about 0.07 eV of that comes from how the measured ones are defined. Changes within a host were good to 28%, and those over 0.1 eV had the right sign in 96% of pairs. Ten phonon energies were 37% too low, largely as they leave out the ions beyond the cell.", "light": "Missed. All 16 energies were too low, by 0.45 eV on average (17%; DD-r²SCAN's missed by 12% and HISS's by 11%) and by up to 1.3 in ZnO, though changes over 0.2 eV within a host all had the right sign. Ten widths in GaN were within 11% on average, but their order was unreliable.", "cross_sections": "Missed badly. 30 of 44 got a value. The 16 that release under three times their relaxation energy were off by a median factor of 10, and by up to 10⁵. The other 14 were off by a median factor of about 6,000, and by up to 10¹⁰ or more, nearly all too low, as were all 7 at attractive centres.", "barriers": "Missed. The cross-sections' own had a value for only 11, which missed by 0.02 eV on average, or as much as their size. Of the 16 classical barriers on the curves, 8 were under 0.1 eV, and the rest were 0.12 to 2.3 eV. So a high barrier or a small cross-section here doesn't show that the real capture is slow."}, "known_error": "A random sample, of 69 levels of 25 defects, was repeated in HSE06 in a cell about twice as large, at one k-point. In gaps over 2 eV the levels moved by 0.3% of the gap on average, the relaxation energies by 1.5% of their mean and the barriers by 5% of theirs. In narrower gaps those were 1.3%, 7% and 27%, the last mostly in a few cases. Cross-sections typically moved under twofold, but at worst by over 10⁵ (in Ge). By the later, fuller set of those repeats, about one in nine distances between the minima, and one in seven Huang–Rhys factors, moved by 10% or more. Searching 26 crossings in all coordinates changed their barriers by about 20% of their mean, and lowered 5 by over 0.1 eV. In a small cell, VASP's HSE06 repeated 172 sums of the two relaxation energies to 0.3% of their mean in the wider gaps, and to 0.5% in the narrower. In one more it ended in another electronic state, and was 55% higher. A barrier that rests on an extended curve is rough. Searching 61 defects again, with three times the random moves, found a lower state at 7 of their 183 stable charges (4%).", "definitions": "Q is the mass-weighted distance along the straight line from the higher charge's minimum (x = 0) to the lower's (x = 1). A charge's relaxation energy is its energy at the other's structure above its own minimum. Its phonon energy is from the cell's curvature along Q about that minimum, and its Huang–Rhys factor counts the phonons in its relaxation. A barrier on the curves is the least classical energy at which the two states meet, with the carrier at its band's edge. Tunnelling or a crossing off the line can make a real activation energy far lower, and a repulsive centre's field adds to it. Marcus's is (released − λ)²/4λ, for the mean relaxation energy λ, where the two are within twofold. A capture is inverted if it releases more than the final charge's relaxation energy. Light's energies are vertical ones, between the level and that band's edge. They're given where they lie in the gap and both charges keep the carrier on the defect, and don't show that it glows. A width is at half height, for a Gaussian. It takes one vibration along the line for all those in the cell, and so is narrower than they would give wherever soft and stiff ones both take part. A cross-section is for direct capture by many phonons alone, into one final structure, and is the coefficient over √(3kT/m), with the density-of-states mass. It leaves out capture through excited or hydrogen-like states, other vibrations, Auger capture and light, so a real one can be far larger. The carrier is taken to be in its band, though many oxides trap holes by themselves. A host's atom between the sites, with an empty site beside it, has sometimes just swung aside by about 1 Å, with its bonds whole. A small v is a vacancy.", "notes_with_values_in_HSE06_unless_they_name_another_method": ["Some of these results are doubtful; see the notes after them."], "band_gap_eV": {"HSE06": 5.79, "DD-r²SCAN": 6.68, "HISS": 6.65, "r²SCAN": 5.0}, "level_above_valence_band_eV": {"HSE06": 0.07, "DD-r²SCAN": 0.32, "HISS": 0.16, "r²SCAN": -0.09}, "distance_between_the_minima_u½Å": {"HSE06": 0.42, "DD-r²SCAN": 0.5, "HISS": 1.02, "r²SCAN": 0.23}, "longest_move_of_an_atom_Å": {"HSE06": 0.04, "DD-r²SCAN": 0.08, "HISS": 0.11, "r²SCAN": 0.02}, "part_of_each_relaxation_energy_from_ions_beyond_the_cell_eV": 0.15, "states": [{"charge": 1, "net_spin_μB": 2, "structure_in_HSE06": "One Mg lies on a 4-fold site of B, with 4 N at 1.81 to 1.86 Å.", "relaxation_is_a_rough_one_from_an_extended_curve_in": "HSE06, DD-r²SCAN and HISS", "relaxation_energy_eV": {"HSE06": 0.29, "DD-r²SCAN": 0.37, "HISS": 0.45, "r²SCAN": 0.21}, "phonon_energy_meV": {"HSE06": 79, "DD-r²SCAN": 86, "HISS": 88, "r²SCAN": 96}, "Huang_Rhys_factor": {"HSE06": 2.8, "DD-r²SCAN": 3.4, "HISS": 4.4, "r²SCAN": 1.6}}, {"charge": 0, "net_spin_μB": 1, "structure_in_HSE06": "One Mg lies on a 4-fold site of B, with 4 N at 1.82 to 1.87 Å.", "relaxation_energy_eV": {"HSE06": 0.35, "DD-r²SCAN": 0.43, "HISS": 0.61, "r²SCAN": 0.2}, "phonon_energy_meV": {"HSE06": 107, "DD-r²SCAN": 105, "HISS": 100, "r²SCAN": 97}, "Huang_Rhys_factor": {"HSE06": 2.8, "DD-r²SCAN": 3.6, "HISS": 5.5, "r²SCAN": 1.4}}], "electron_capture": {"reaction": "Mg_B(+1) + e⁻ → Mg_B(0)", "centre": "attractive", "energy_released_eV": {"HSE06": 5.71, "DD-r²SCAN": 6.35, "HISS": 6.49, "r²SCAN": 5.08}, "barrier_rests_on_an_extended_curve_in": "HSE06, DD-r²SCAN, HISS and r²SCAN", "barrier_on_the_curves_eV": {"HSE06": "over 2.5", "DD-r²SCAN": "over 2.5", "HISS": "over 2.5", "r²SCAN": "over 2.5"}, "Marcus's_barrier_eV": {"HSE06": "over 2.5", "DD-r²SCAN": "over 2.5", "HISS": "over 2.5", "r²SCAN": "over 2.5"}, "emitted_light_eV": {"HSE06": 5.36, "DD-r²SCAN": 5.93, "HISS": 5.88, "r²SCAN": 4.89}, "its_width_at_0_K_eV": {"r²SCAN": 0.39}, "no_cross_section": "No usable electron–phonon coupling was obtained."}, "hole_capture": {"reaction": "Mg_B(0) + h⁺ → Mg_B(+1)", "centre": "neutral", "energy_released_eV": {"HSE06": 0.07, "DD-r²SCAN": 0.32, "HISS": 0.16, "r²SCAN": -0.09}, "barrier_rests_on_an_extended_curve_in": "DD-r²SCAN and HISS", "barrier_on_the_curves_eV": {"HSE06": 0.05, "DD-r²SCAN": 0.0, "HISS": 0.07, "r²SCAN": 0.1}, "Marcus's_barrier_eV": {"HSE06": 0.05, "DD-r²SCAN": 0.0, "HISS": 0.07, "r²SCAN": 0.1}, "absorbed_light_that_frees_the_carrier_eV": {"HSE06": 0.43, "DD-r²SCAN": 0.75, "HISS": 0.77, "r²SCAN": 0.11}, "no_cross_section": "No usable electron–phonon coupling was obtained."}, "agreement_between_methods": {"the_level_lies": {"in the gap's lower half": "HSE06, DD-r²SCAN and HISS", "outside the gap": "r²SCAN"}, "the_lower_barrier_on_the_curves_is": {"the hole's": "HSE06, DD-r²SCAN, HISS and r²SCAN"}, "the_electron's_capture_is": {"inverted": "HSE06, DD-r²SCAN, HISS and r²SCAN"}, "the_hole's_capture_is": {"not inverted": "HSE06, DD-r²SCAN, HISS and r²SCAN"}, "range_of_λ_among_the_hybrids_as_percent_of_its_mean": 50}, "atoms_in_HSE06": {"orbital_that_takes_the_carrier": "By Löwdin's projections at x = 0.5 and one k-point, which can make like atoms differ, it has 21% on N4 (mostly p) and 21% on N2 (mostly p), and 21% on the half of the atoms that is furthest from the defect.", "bonds_and_near_distances_that_change_most_Å_from_+1_to_0": ["N4–Mg1 1.855 → 1.823", "N2–Mg1 1.854 → 1.823", "N4–B1 1.529 → 1.500", "B2–N2 1.528 → 1.500", "N5–B1 1.570 → 1.592", "N6–B2 1.571 → 1.592"], "columns": "atom | place at x = 0, in Å from the defect's middle | move to x = 1, in Å | moments at x = 0 and 1, in μB | Bader charges likewise", "nearest_atoms": ["Mg1 | 0.00 0.00 0.00 | -0.01 0.01 0.00 | 0.06 0.03 | 1.66 1.66", "N1 | -1.05 -1.05 1.05 | -0.01 0.00 0.00 | 0.01 0.01 | -2.30 -2.30", "N2 | 1.07 1.07 1.07 | -0.03 -0.02 -0.02 | 0.28 0.03 | -2.05 -2.28", "N3 | -1.07 1.07 -1.07 | -0.02 0.01 -0.01 | 0.29 0.40 | -2.04 -1.93", "N4 | 1.07 -1.07 -1.07 | -0.03 0.02 0.02 | 0.29 0.03 | -2.04 -2.28", "B1 | 0.00 -1.84 -1.83 | 0.04 0.00 0.00 | 0.01 0.00 | 2.23 2.24", "B2 | 0.00 1.83 1.85 | 0.03 0.00 0.00 | 0.01 0.00 | 2.23 2.24", "N5 | -0.91 -0.91 -2.71 | 0.00 0.00 0.00 | 0.01 0.01 | -2.23 -2.23", "N6 | -0.91 2.71 0.91 | 0.00 0.00 0.00 | 0.01 0.01 | -2.22 -2.23"]}, "curves_in_HSE06": {"columns": "x | Q in u½Å | the cell's energy in eV above its own minimum, of Mg_B(+1) | of Mg_B(0). Brackets mark a point that the curve leaves out, as one charge's electrons are changing their state there or before it, and a dash one that wasn't obtained.", "points": ["-3.91 | -1.63 | 2.608 | –", "-3.00 | -1.25 | 1.426 | –", "-2.15 | -0.89 | 0.662 | –", "-1.02 | -0.42 | 0.131 | (0.454)", "0.00 | 0.00 | 0.000 | (0.202)", "0.25 | 0.10 | 0.008 | 0.123", "0.50 | 0.21 | 0.034 | 0.056", "0.75 | 0.31 | 0.077 | 0.014", "1.00 | 0.42 | (0.139) | 0.000", "1.78 | 0.74 | (0.447) | 0.152", "2.54 | 1.06 | (0.950) | 0.609", "3.32 | 1.38 | – | 1.404", "4.13 | 1.72 | – | 2.602"]}, "host_crystal": {"primitive_cell_Å": ["1.8049 -1.8049 0.0000", "-1.8049 0.0000 -1.8049", "1.8049 1.8049 0.0000"], "supercell_matrix": [[-3, 0, 3], [-3, 0, -3], [-3, -6, -3]], "nearest_image_Å": 10.8, "means_over_directions_in_r²SCAN": {"optical_permittivity": 4.46, "static_permittivity": 6.93, "mean_longitudinal_optical_phonon_meV": 161}, "masses_of_one_band_and_valley_in_HSE06": {"electron": {"density_of_states": 0.41, "harmonic_mean": 0.37}, "hole": {"density_of_states": 1.0, "harmonic_mean": 0.49}}}, "notes_on_the_results": {"notes_with_values_in_HSE06_unless_they_name_another_method": ["In HSE06, DD-r²SCAN and HISS the carrier changes its orbital on the defect between the minima. The curves keep to one orbital, so barriers beyond that change are less sure.", "In r²SCAN the level lies outside the gap, so one of the two charges would give up its carrier to a band.", "In r²SCAN the carrier's orbital reaches across much of the cell, so its values may depend on the cell's size."]}, "run_times": ["HSE06 relaxation and search for lower electronic states in our DFT code, 3 runs (216 atoms): 21 to 26 s each on one H100.", "HSE06 in our DFT code: both charges' relaxations, the points of both curves, and the searches for lower electronic states (216 atoms): 140 s on one H100.", "HSE06 relaxation of the perfect supercell, and band edges in the primitive cell, in our DFT code (216 atoms): 10 s on one H100.", "HSE06 electron–phonon couplings with the band edges in our DFT code (216 atoms): 59 s on one H100.", "DD-r²SCAN in our DFT code: both charges' relaxations, the points of both curves, and the searches for lower electronic states (216 atoms): 171 s on one H100.", "DD-r²SCAN relaxation of the perfect supercell, and band edges in the primitive cell, in our DFT code (216 atoms): 12 s on one H100.", "HISS in our DFT code: both charges' relaxations, the points of both curves, and the searches for lower electronic states (216 atoms): 203 s on one H100.", "HISS relaxation of the perfect supercell, and band edges in the primitive cell, in our DFT code (216 atoms): 22 s on one H100.", "r²SCAN in our DFT code: both charges' relaxations, the points of both curves, and the searches for lower electronic states (216 atoms): 588 s on 32 vCPUs (AMD EPYC 9755).", "r²SCAN relaxation of the perfect supercell, and band edges in the primitive cell, in our DFT code (216 atoms): 12 s on 32 vCPUs (AMD EPYC 9755)."]}